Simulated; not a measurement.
{"formula": "CuAsCl", "space_group": "R-3m", "property": "spin–orbit splittings at the band edges", "method": {"name": "r²SCAN with spin–orbit coupling", "program": "dft", "known_error": "In our tests on 11 semiconductors with no atom heavier than tellurium, r²SCAN's split-off energies were typically 5% under the measured ones (in Carrier and Wei, arXiv:cond-mat/0403409), while its gaps are usually too narrow, and its spin splittings have had only one test against measurement (Sakano et al., arXiv:1205.3005)."}, "notes": ["The bands, and so the gap, were made self-consistent with spin–orbit coupling, with no atom moved.", "The crystal has an inversion, which with time reversal keeps every level twofold, so no band's spins are split.", "Coordinates of k are in the reciprocal axes of the conventional cell.", "The remaining notes are on the crystal's structure and ground state.", "r²SCAN binds monovalent Cu in halides too weakly against divalent Cu and the metal, by 0.3 to 0.5 eV for each Cu atom in our tests against measurement. So it makes the real CuCl, CuBr and CuI unstable, and halides with less Cu too stable.", "r²SCAN+rVV10 puts Cu's and Ag's filled d levels too high, so such a compound's gap is typically 1 to 2 eV too narrow, and can close."], "values": {"r²SCAN_gap_without_the_coupling_eV": 0.3, "r²SCAN_gap_with_the_coupling_eV": 0.29, "valence_top_at": "zone-boundary point k = (0, 0, 1.5)", "conduction_bottom_at": "zone-boundary point k = (0, 0, 1.5)", "valence_spin_splitting_meV": 0, "valence_spin_splitting_coefficient_α_eV_Å": 0, "conduction_spin_splitting_meV": 0, "conduction_spin_splitting_coefficient_α_eV_Å": 0}, "structure": {"cell": {"a": 3.671, "c": 31.851}, "sites": [["Cu", "6c", 0, 0, 0.0738], ["As", "6c", 0, 0, 0.1456], ["Cl", "6c", 0, 0, 0.3791]], "relaxed_in": "r²SCAN+rVV10", "starting_structure": "a calculated one from the Alexandria database"}, "ground_state": {"method": "r²SCAN+rVV10", "program": "dft", "energy_above_hull_meV_per_atom": 8, "magnetic_order": "none"}, "notes_on_the_results": {"notes": ["Without the coupling, neither edge is a threefold level that lies clear of the other bands, so no split-off energy is given.", "The remaining notes are on the crystal's structure and ground state.", "The crystal's relaxation began in space group C2/m with 6 atoms in the primitive cell, and ended within 0.03 Å of the higher symmetry of space group R-3m.", "The crystal lies 8 meV per atom above another structure of this formula, one from our own calculations in space group P-3m1."]}, "run_times": {"this_property": ["r²SCAN single point, 2 runs (6 atoms): 6 s (72 k-points) and 10 s (300 k-points) on 4 vCPUs.", "r²SCAN single point with band energies (6 atoms, 192 k-points, bands at 276 k-points): 9 s on 16 vCPUs (AMD EPYC).", "r²SCAN single point with band energies (6 atoms, 192 k-points, bands at 5 k-points): 7 s on 4 vCPUs (AMD EPYC).", "r²SCAN+SOC single point with band energies (6 atoms, 120 k-points, with a search for the band edges over many further k-points): 8 s on 16 vCPUs (AMD EPYC).", "Together these used 6.1 vCPU-minutes."]}}